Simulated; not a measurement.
{"formula": "RbPbInBr6", "space_group": "P-31c", "property": "electric field gradients and quadrupole couplings", "method": {"name": "r²SCAN+rVV10", "program": "dft", "known_error": "In our tests on 74 crystals, 83 quadrupole couplings of various elements lay typically 10% from the measured ones, and within 25% four times in five, though small ones can be far off."}, "notes": ["The gradients are for atoms at rest. Vzz is the tensor's principal value of largest size. A coupling is the size of eQVzz/h, for the isotope's tabulated quadrupole moment Q (Stone, IAEA, INDC(NDS)-0833, 2021).", "Spin–orbit coupling is left out, which can move the gradients at and beside Pb and In. In our tests it moved some heavy elements' by next to nothing, and Bi's in Bi₂Se₃ by over half.", "We haven't compared a gradient at Pb with measurement, so the known error doesn't cover it.", "The remaining notes are on the crystal's structure and ground state.", "Without spin–orbit coupling, the gap in r²SCAN+rVV10 of a halide of Tl or Pb is typically about 10% too narrow."], "values": {"sites": {"Rb": {"Vzz_1e21_V_per_m2": -0.178, "asymmetry": 0.0, "isotope": "87Rb", "quadrupole_coupling_size_MHz": 0.575, "highest_NQR_line_MHz": 0.288}, "Pb": {"Vzz_1e21_V_per_m2": 4.69, "asymmetry": 0.0}, "In": {"Vzz_1e21_V_per_m2": -0.57, "asymmetry": 0.0, "isotope": "115In", "quadrupole_coupling_size_MHz": 10.6, "highest_NQR_line_MHz": 1.76}, "Br": {"Vzz_1e21_V_per_m2": 21.5, "asymmetry": 0.78, "Vzz_axis": "towards a neighbouring In", "isotope": "79Br", "quadrupole_coupling_size_MHz": 160, "highest_NQR_line_MHz": 88.0}}}, "structure": {"cell": {"a": 7.503, "c": 13.811}, "sites": [["Rb", "2b", 0, 0, 0], ["Pb", "2c", "1/3", "2/3", 0.25], ["In", "2d", "2/3", "1/3", 0.25], ["Br", "12i", 0.0336, 0.3894, 0.6343]], "relaxed_in": "r²SCAN+rVV10", "starting_structure": "a calculated one from the Alexandria database"}, "ground_state": {"method": "r²SCAN+rVV10", "program": "dft", "energy_above_hull_meV_per_atom": 45, "magnetic_order": "none"}, "notes_on_the_results": {"notes": ["By Löwdin's projections, Br's p orbital along the axis of Vzz holds 1.68 electrons, and the two across it 1.88 each on average. These counts move charge from anions to cations, so they compare only between sites with like neighbours, and to about 0.03 electron. In our tests such counts followed large changes of a gradient, but not always those of about 10%."]}, "run_times": {"this_property": ["r²SCAN+rVV10 single point with electric field gradients (18 atoms, 75 k-points): 25 s on 16 vCPUs (Intel Xeon).", "r²SCAN+rVV10 single point (18 atoms, 75 k-points): 18 s on 16 vCPUs (Intel Xeon).", "Together these used 11 vCPU-minutes."]}}